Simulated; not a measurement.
{"reaction": "[Bi(C₂H₅O₇P₂)(H₂O)₄] + H₂O ⇌ [Bi(C₂H₅O₇P₂)(OH)(H₂O)₄]⁻ + H⁺", "what": "Loss of a proton from Bi(III) with 1 × 1-hydroxyethane-1,1-diphosphonate, at a net charge of 0", "ligand": {"name": "1-hydroxyethane-1,1-diphosphonate", "as_a_neutral_molecule": "C₂H₈O₇P₂", "SMILES_without_its_movable_protons,_and_with_its_donors_numbered": "[O-:1]P([O-:2])(=[O:3])C(C)([O-:7])P([O-:4])([O-:5])=[O:6]"}, "about": "An equilibrium in water at 25 °C and infinite dilution, of the sort that decides what wet etches, cleans and polishes dissolve and keep in solution. A complex here has one central atom, and is given in its lowest form found, with whatever number of bound waters that has. Ions and ligands are crossed to fill series, so many of these species would really precipitate, polymerise or react further, or form too slowly to be seen, and none of that is considered.", "series": ["Loss of a proton from M(III) with 1 × 1-hydroxyethane-1,1-diphosphonate, at a net charge of 0", "Loss of a proton from Bi(III) with 1 × L, at a net charge of 0", "Loss of a proton from Bi(III) with n × 1-hydroxyethane-1,1-diphosphonate, at a net charge of +2 − 2n", "Loss of a proton from Bi(III) with 1 × 1-hydroxyethane-1,1-diphosphonate, at a net charge of q"], "method": {"solvent": "There are two models of the water, both inside a continuum. The fuller one gives each solute 12 explicit outer waters, beyond any that are bound to its centre. The other has no outer waters. The continuum has no hydrogen bonds, and hydrates small or highly charged ions too weakly, so without outer waters a reaction that neutralises charge is often too favourable by many powers of ten.", "structures": "The learned potential OrbMol-v2, with a cheap continuum and corrections from DFT, searched the number of bound waters, the donors, the protons' places, the shape and the conformation. The lowest forms were then relaxed in B3LYP-D4 by PySCF, in C-PCM water with SMD's radii, with def2-SVP on H to F, def2-TZVP on heavier atoms (less the main groups' f functions), and diffuse functions on N, chalcogens and halogens. They were ranked by their free energy in ωB97M-V, the main method, less 8 kJ/mol for each bound water, which is our estimate of its gain from outer waters. The lowest was given outer waters, as were any close second and any likely form with one or two more bound waters, which may last only among outer ones. The lowest of those was then taken, by that method and the potential's vibrations, or by DFT's own where those were in doubt. It's used in every method. The model with no outer waters uses the form from which that cluster was begun, which needn't be its own lowest. Except under its clusters, a species is described below as it is with no outer waters.", "outer_waters": "The learned potential searched about 250 arrangements of the outer waters on that form, and B3LYP-D4 relaxed the whole of the likeliest cluster in which the solute keeps its protons and ligands. Its vibrations are from one-sided differences of DFT's forces, less the potential's estimate of their anharmonic error. A solute X has the chemical potential of X(H₂O)₁₂, less that of (H₂O)₁₂ at a twelfth of the liquid's concentration. One minimum so stands for the liquid's many arrangements. Bound waters may come off as it relaxes, which leaves more than 12 outer ones, and those further ones are subtracted at water's own chemical potential. The solute's conformation isn't searched again among the waters, so it may keep an inner hydrogen bond that they would really open. A free ligand, or an ion with only water's ligands, usually has the mean of two or three independent searches. Any CCSD(T) value with outer waters is ωB97M-V's, plus what CCSD(T) changes in the reaction without them, in which each proton is for this counted as H₃O⁺ less H₂O. There is none if a species has another form among the waters.", "free_energies": "All methods share the terms for nuclear motion: a rigid rotor with B3LYP-D4's unscaled harmonic vibrations, from differences of its forces, with Grimme's free-rotor entropy for modes under about 100 cm⁻¹. Small imaginary wavenumbers, which waters' nearly free turns often give, count as real. The terms include the spin's multiplicity and the symmetry number, which for a complex and its clusters is that of its donors on the nearest ideal polyhedron, halved if it's chiral and its ligand isn't. A linear complex has the whole molecule's, if that is larger. Other forms, conformers and orbital degeneracy aren't counted. Solutes are at 1 mol/L, and water is the pure liquid.", "energies": "Final energies are single points by PySCF, in the def2-TZVPD basis with density fitting, in SMD's continuum of water at 25 °C, with SMD18's radii for Br and I and at least 2 Å for each metal. Elements past Kr have def2's scalar-relativistic core potentials, and there is no other relativity, no spin–orbit coupling and no counterpoise correction. The second continuum is C-PCM, with 1.2 times the van der Waals radii (1.32 Å for H, and at least 2.4 Å for metals) and no surface tensions. The values in a vacuum are on the same structures. There most ions with two or more negative charges don't bind their last electrons, which only the basis holds in.", "water": "With outer waters, a water molecule's chemical potential is the step from (H₂O)₁₂ to (H₂O)₁₃, by the means of about 16 searches of each. Without them, it's that of one molecule in the continuum, at 55.34 mol/L.", "protons": "With outer waters, the proton's chemical potential is calculated, as the step from (H₂O)₁₂ to H⁺(H₂O)₁₂. Without them it isn't calculated: its hydration free energy is −1112.5 kJ/mol, which Tissandier and colleagues derived from measurements (as given by Kelly, Cramer and Truhlar, J. Phys. Chem. B 111, 408).", "properties": "Charges, spins and Wiberg's bond orders are of ωB97M-V's orbitals in SMD, in intrinsic atomic orbitals that are built on the free atoms' Hartree–Fock orbitals. The frontier levels are that calculation's too, where the lowest empty one is often a diffuse state, and the dipole is about the centre of mass.", "tests": "Of 464 species that were searched again with twice the starts, 13 came out over 14 kJ/mol lower with outer waters, which is 2.5 powers of ten in a constant, and 13 as much higher. The largest fall was 25 kJ/mol. Of 925 searches of outer waters on ions that had several, 1 ended over 25 kJ/mol above their middle one, or the lower of two. Such a stray is left out, but wouldn't be noticed in a complex with a ligand, which nearly always has only one. In 189 reactions with no outer waters, ωB97M-V/def2-QZVPPD was 2.9 kJ/mol from the main method on average (4.2% of their free energies' mean size). In 189 reactions with no outer waters, ωB97M-V by Psi4 was 0.9 kJ/mol from the main method on average (1.3% of their free energies' mean size).", "runs": "The runs below include those on rival forms, whose warnings needn't apply to the forms that are used."}, "results": [{"model": "with 12 outer waters", "equation": "[Bi(C₂H₅O₇P₂)(H₂O)₄] + H₂O ⇌ [Bi(C₂H₅O₇P₂)(OH)(H₂O)₄]⁻ + H⁺", "known_error": "Against 183 pKa values of complexes and oxoacids that were measured, or follow from measured constants, ωB97M-V's values with 12 outer waters were 1.6 powers of ten off on average (26% of their mean size), with a mean error of −0.3. The other methods' average misses were: PBE0-D3(BJ) 2.2, r²SCAN-D4 2.6, CCSD(T) 2.1 (on 81). Between like-charged cases that differ only in the ion or the ligand, the 1548 changes were off by 55% of their measured mean size, and 90% of the 1221 of a power of ten or more had the right sign. Within one oxidation state, the 563 changes were off by 80% of their measured mean size, and 85% of the 362 of a power of ten or more had the right sign. The check of ωB97M-V, whose marks were 2 powers of ten, 50% and 85%, was missed. For the 50 with this case's charges, the mean error was −1.0, with a standard deviation of 2.2. For the 4 with this ion, the mean error was +0.4. For the 4 with this ligand, the mean error was +0.4.", "scatter": "Independent searches of one solute's outer waters scatter by about 6 kJ/mol, which here is a standard deviation of about 1.4 in the value.", "pKa": {"ωB97M-V": 4.6, "PBE0-D3(BJ)": 6.0, "r²SCAN-D4": 4.5}, "agreement": "The 3 methods agree in sign, and span 1.5, or 33% of ωB97M-V's value. They share the structures and the model of the water, whose errors aren't in that spread."}, {"model": "with no outer waters", "equation": "[Bi(C₂H₅O₇P₂)(H₂O)₄] + H₂O ⇌ [Bi(C₂H₅O₇P₂)(OH)(H₂O)₄]⁻ + H⁺", "known_error": "Against 184 pKa values of complexes and oxoacids that were measured, or follow from measured constants, ωB97M-V's values with no outer waters were 3.7 powers of ten off on average (61% of their mean size), with a mean error of −1.6. The other methods' average misses were: PBE0-D3(BJ) 3.7, r²SCAN-D4 3.6, LC-ωPBE-D3(BJ) 3.8, CCSD(T) 4.3 (on 98). Between like-charged cases that differ only in the ion or the ligand, the 1583 changes were off by 91% of their measured mean size, and 87% of the 1256 of a power of ten or more had the right sign. Within one oxidation state, the 564 changes were off by 118% of their measured mean size, and 85% of the 363 of a power of ten or more had the right sign. The check of ωB97M-V, whose marks were 2 powers of ten, 50% and 85%, was missed. For the 51 with this case's charges, the mean error was −1.4, with a standard deviation of 3.9. For the 4 with this ion, the mean error was −2.9. For the 4 with this ligand, the mean error was +0.4.", "pKa": {"ωB97M-V": 3.9, "PBE0-D3(BJ)": 6.4, "r²SCAN-D4": 4.9, "LC-ωPBE-D3(BJ)": 6.6}, "agreement": "The 4 methods agree in sign, and span 2.7, or 69% of ωB97M-V's value. They share the structures and the model of the water, whose errors aren't in that spread.", "in_another_continuum": {"ωB97M-V in C-PCM": 4.9}}], "free_energy's_parts_kJ_per_mol": {"ωB97M-V energy in a vacuum": 1314.4, "ωB97M-V SMD solvation": -163.5, "the protons' cited hydration": -1112.5, "B3LYP-D4 nuclear motion, with spin and symmetry": -16.2, "total with no outer waters": 22.1, "ωB97M-V change to the model with outer waters": 4.0, "total with 12 outer waters": 26.1}, "species": [{"species": "[Bi(C₂H₅O₇P₂)(H₂O)₄]", "spin": "singlet", "coordination_number": 7, "shape": "irregular, and nearest to pentagonal bipyramidal", "bonds_to_the_centre": [{"donor": "alcohol O of C₂H₅O₇P₂", "B3LYP-D4_lengths_Å": [2.193], "ωB97M-V_bond_orders": [0.56]}, {"donor": "phosphoryl O of C₂H₅O₇P₂", "B3LYP-D4_lengths_Å": [2.347, 2.347], "ωB97M-V_bond_orders": [0.35, 0.35]}, {"donor": "H₂O", "B3LYP-D4_lengths_Å": [2.566, 2.626, 2.718, 2.741], "ωB97M-V_bond_orders": [0.2, 0.17, 0.14, 0.14]}], "ωB97M-V_charges_e": {"Bi": 1.76, "C₂H₅O₇P₂": -2.11, "H₂O, on average": 0.09}, "the_ligands'_movable_protons_are_on": {"phosphoryl O": 2}, "most_positive_proton": {"on": "O", "ωB97M-V_charge_e": 0.434, "B3LYP-D4_bond_length_Å": 0.973}, "ωB97M-V_levels_eV": {"highest filled": -9.335, "lowest empty": 0.635}, "ωB97M-V_dipole_D": 23.1, "ωB97M-V_SMD_solvation_energy_kJ_per_mol": -256.6, "B3LYP-D4_zero_point_energy_kJ_per_mol": 502.6, "symmetry_number": 1, "searched": {"relaxations by the learned potential": 308, "constitutions ranked by DFT": 32, "forms that DFT began to relax": 9}, "other_forms": [{"form": "[Bi(C₂H₅O₇P₂)(H₂O)₅]", "spin": "singlet", "shape": "dodecahedral", "donors": {"phosphoryl O of C₂H₅O₇P₂": 3, "H₂O": 5}, "the_ligands'_movable_protons_are_on": {"alcohol O": 1, "phosphoryl O": 1}, "free_energy_above_it_with_no_outer_waters_kJ_per_mol": {"ωB97M-V": 7.8, "PBE0-D3(BJ)": 9.4, "r²SCAN-D4": 5.3, "LC-ωPBE-D3(BJ)": 11.5}}, {"form": "[Bi(C₂H₅O₇P₂)(H₂O)₃]", "spin": "singlet", "shape": "square pyramidal", "donors": {"phosphoryl O of C₂H₅O₇P₂": 2, "H₂O": 3}, "the_ligands'_movable_protons_are_on": {"phosphoryl O": 1, "alcohol O": 1}, "free_energy_above_it_with_no_outer_waters_kJ_per_mol": {"ωB97M-V": 9.7, "PBE0-D3(BJ)": 3.0, "r²SCAN-D4": 8.5, "LC-ωPBE-D3(BJ)": 3.1}}], "B3LYP-D4_harmonic_wavenumbers_cm⁻¹": "32 40 52 54 74 75 82 94 103 128 136 142 152 157 159 164 169 197 206 212 220 224 228 244 257 262 279 304 312 319 344 357 397 405 407 414 421 425 446 480 492 500 532 547 570 630 649 674 785 846 860 927 976 990 1002 1107 1119 1122 1153 1179 1215 1380 1430 1442 1562 1564 1568 1586 3039 3129 3132 3328 3586 3714 3742 3743 3756 3805 3812 3825 3834", "B3LYP-D4_atoms_Å": "Bi 0.000 0.000 0.000; O 1.628 1.678 -0.204; P 1.827 2.556 1.037; O 3.329 2.345 1.564; O 1.605 4.031 0.894; C 0.675 1.830 2.295; C 1.098 2.125 3.730; O 0.616 0.430 2.061; P -1.022 2.456 1.898; O -1.213 1.957 0.452; O -2.058 1.986 2.866; O -0.946 4.053 1.903; H 2.074 1.664 3.936; H 0.358 1.712 4.431; H 1.178 3.209 3.903; O 2.282 -1.120 -0.347; O 0.018 -2.387 1.093; O -0.342 1.119 -2.453; O -2.207 -0.686 1.474; H 3.638 1.423 1.528; H -0.099 4.351 1.478; H 2.876 -0.496 -0.797; H 2.251 -1.907 -0.916; H -0.787 -2.311 1.635; H 0.744 -2.499 1.729; H 0.307 1.837 -2.529; H -0.112 0.503 -3.168; H -2.354 0.093 2.050; H -3.002 -0.739 0.920", "forms_compared_with_outer_waters": {"about": "Each is from its own search, and as DFT left it. Their free energies are by ωB97M-V and the learned potential's vibrations, and are unsure by about 10 kJ/mol. ", "forms": [{"form": "[Bi(C₂H₅O₇P₂)(H₂O)₄]", "spin": "singlet", "shape": "capped trigonal prismatic", "donors": {"phosphoryl O of C₂H₅O₇P₂": 2, "alcohol O of C₂H₅O₇P₂": 1, "H₂O": 4}, "the_ligands'_movable_protons_are_on": {"phosphoryl O": 2}, "free_energy_kJ_per_mol": 0}, {"form": "[Bi(C₂H₅O₇P₂)(H₂O)₅]", "spin": "singlet", "shape": "square antiprismatic", "donors": {"phosphoryl O of C₂H₅O₇P₂": 3, "H₂O": 5}, "the_ligands'_movable_protons_are_on": {"alcohol O": 1, "phosphoryl O": 1}, "free_energy_kJ_per_mol": 3}]}, "its_clusters_with_outer_waters": [{"hydrogen_bonds_given_to_the_outer_waters": 8, "hydrogen_bonds_taken_from_them": 9, "ωB97M-V_charge_on_them_e": 0.0, "B3LYP-D4_bonds_to_the_centre_Å": {"alcohol O of C₂H₅O₇P₂": [2.265], "phosphoryl O of C₂H₅O₇P₂": [2.358, 2.413], "H₂O": [2.519, 2.541, 2.666, 2.697]}, "ωB97M-V_chemical_potential_less_that_with_no_outer_waters_kJ_per_mol": -40.9}], "the_first_cluster's_B3LYP-D4_atoms_Å": "Bi 0.000 0.000 0.000; O 1.993 1.258 0.060; P 2.239 2.178 1.261; O 3.464 1.603 2.079; O 2.467 3.631 0.939; C 0.706 1.978 2.288; C 0.939 2.346 3.750; O 0.280 0.626 2.159; P -0.643 2.968 1.505; O -0.862 2.247 0.168; O -1.868 3.082 2.365; O -0.067 4.434 1.260; H 1.699 1.682 4.185; H 0.007 2.237 4.320; H 1.287 3.385 3.842; O 2.095 -1.568 -0.512; O -0.072 -2.228 1.219; O 0.240 0.855 -2.547; O -2.485 -0.350 0.214; H 3.631 0.619 1.908; H 0.905 4.395 1.036; H 2.433 -1.468 -1.449; H 1.796 -2.487 -0.433; H -0.961 -2.345 1.636; H 0.557 -2.130 1.979; H -0.151 1.765 -2.577; H 1.208 1.031 -2.623; H -2.651 -1.083 0.850; H -2.992 0.419 0.591; O -2.564 -2.137 2.291; H -3.161 -2.782 2.698; H -2.394 -1.419 2.960; O 3.776 -0.951 1.570; H 4.674 -1.290 1.438; H 3.262 -1.186 0.756; O 3.113 6.695 -2.493; H 3.934 6.675 -3.010; H 2.487 7.182 -3.051; O 2.960 1.525 -2.429; H 2.777 1.377 -1.471; H 2.833 2.495 -2.509; O 1.587 -1.459 3.267; H 2.466 -1.425 2.837; H 1.172 -0.603 2.994; O 2.194 4.154 -1.847; H 2.337 4.040 -0.882; H 2.525 5.054 -2.068; O 2.914 -1.240 -3.047; H 3.047 -0.270 -3.045; H 2.048 -1.367 -3.500; O -0.484 3.475 -2.246; H -0.712 3.172 -1.338; H 0.445 3.793 -2.154; O -3.920 1.601 1.413; H -3.217 2.195 1.779; H -4.433 2.157 0.807; O -1.800 -0.038 3.774; H -1.048 0.234 3.185; H -2.435 0.691 3.704; O 0.321 -1.410 -4.094; H -0.178 -2.117 -3.656; H 0.103 -0.593 -3.589; O -1.933 4.396 4.773; H -1.886 3.928 3.906; H -1.103 4.163 5.214"}, {"species": "[Bi(C₂H₅O₇P₂)(OH)(H₂O)₄]⁻", "spin": "singlet", "coordination_number": 7, "shape": "distorted pentagonal bipyramidal", "opposite_each_other": ["H₂O and OH", "H₂O and phosphoryl O of C₂H₅O₇P₂", "H₂O and phosphoryl O of C₂H₅O₇P₂"], "bonds_to_the_centre": [{"donor": "phosphoryl O of C₂H₅O₇P₂", "B3LYP-D4_lengths_Å": [2.259, 2.31], "ωB97M-V_bond_orders": [0.43, 0.36]}, {"donor": "OH", "B3LYP-D4_lengths_Å": [2.147], "ωB97M-V_bond_orders": [0.67]}, {"donor": "H₂O", "B3LYP-D4_lengths_Å": [2.634, 2.715, 2.734, 2.888], "ωB97M-V_bond_orders": [0.17, 0.14, 0.13, 0.1]}], "ωB97M-V_charges_e": {"Bi": 1.72, "C₂H₅O₇P₂": -2.33, "OH": -0.61, "H₂O, on average": 0.05}, "the_ligands'_movable_protons_are_on": {"phosphoryl O": 1, "alcohol O": 1}, "most_positive_proton": {"on": "O", "ωB97M-V_charge_e": 0.425, "B3LYP-D4_bond_length_Å": 0.971}, "ωB97M-V_levels_eV": {"highest filled": -9.489, "lowest empty": 0.728}, "ωB97M-V_dipole_D": 22.41, "ωB97M-V_SMD_solvation_energy_kJ_per_mol": -451.0, "B3LYP-D4_zero_point_energy_kJ_per_mol": 537.3, "symmetry_number": 1, "searched": {"relaxations by the learned potential": 308, "constitutions ranked by DFT": 32, "forms that DFT began to relax": 9}, "other_forms": [{"form": "[Bi(C₂H₄O₇P₂)(H₂O)₂]⁻", "spin": "singlet", "shape": "square pyramidal", "donors": {"phosphoryl O of C₂H₄O₇P₂": 2, "alcohol O of C₂H₄O₇P₂": 1, "H₂O": 2}, "the_ligands'_movable_protons_are_on": {"phosphoryl O": 1}, "free_energy_above_it_with_no_outer_waters_kJ_per_mol": {"ωB97M-V": -18.8, "PBE0-D3(BJ)": -21.3, "r²SCAN-D4": -13.8, "LC-ωPBE-D3(BJ)": -27.3}}, {"form": "[Bi(C₂H₅O₇P₂)(OH)(H₂O)₂]⁻", "spin": "singlet", "shape": "octahedral", "donors": {"phosphoryl O of C₂H₅O₇P₂": 2, "alcohol OH of C₂H₅O₇P₂": 1, "OH": 1, "H₂O": 2}, "the_ligands'_movable_protons_are_on": {"phosphoryl O": 1, "alcohol O, bound to the centre": 1}, "free_energy_above_it_with_no_outer_waters_kJ_per_mol": {"ωB97M-V": 1.0, "PBE0-D3(BJ)": 1.0, "r²SCAN-D4": 4.6, "LC-ωPBE-D3(BJ)": -3.5}}], "B3LYP-D4_harmonic_wavenumbers_cm⁻¹": "20i 32 42 53 60 66 78 92 102 110 117 127 133 148 150 154 171 174 185 189 195 202 214 224 230 248 260 263 288 298 302 332 345 350 361 386 389 395 414 445 453 461 472 474 497 508 520 528 546 634 782 792 846 858 912 941 990 1000 1014 1081 1093 1126 1131 1163 1258 1302 1379 1436 1440 1562 1565 1571 1597 3037 3084 3122 3141 3305 3611 3714 3736 3749 3759 3815 3819 3819 3837", "B3LYP-D4_atoms_Å": "Bi 0.000 0.000 0.000; O -0.487 2.212 0.456; P -0.105 3.607 -0.055; O 0.137 4.621 1.014; O -1.269 4.128 -1.026; C 1.349 3.417 -1.183; C 1.743 4.771 -1.779; O 2.443 2.864 -0.425; P 0.941 2.195 -2.539; O 1.013 0.797 -1.856; O 1.960 2.312 -3.640; O -0.505 2.517 -2.943; H 1.959 5.493 -0.976; H 0.937 5.181 -2.404; H 2.642 4.655 -2.401; O 1.879 0.352 0.976; O -2.152 0.682 -1.800; O -1.174 0.379 2.418; O 0.232 -2.230 1.565; O 1.187 -1.967 -1.290; H -2.279 -0.057 -2.414; H -0.569 0.162 3.145; H 1.432 -1.512 -2.114; H 2.210 1.195 0.605; H 1.034 -2.711 1.303; H 2.794 3.553 0.162; H -1.216 3.586 -1.870; H -1.610 1.344 -2.304; H 0.563 -2.661 -1.560; H 0.396 -1.967 2.485; H -1.125 1.348 2.330", "forms_compared_with_outer_waters": {"about": "Each is from its own search, and as DFT left it. Their free energies are by ωB97M-V and the learned potential's vibrations, and are unsure by about 10 kJ/mol. ", "forms": [{"form": "[Bi(C₂H₅O₇P₂)(OH)(H₂O)₄]⁻", "spin": "singlet", "shape": "capped trigonal prismatic", "donors": {"phosphoryl O of C₂H₅O₇P₂": 2, "OH": 1, "H₂O": 4}, "the_ligands'_movable_protons_are_on": {"phosphoryl O": 1, "alcohol O": 1}, "free_energy_kJ_per_mol": 0}, {"form": "[Bi(C₂H₄O₇P₂)(H₂O)₂]⁻", "spin": "singlet", "shape": "square pyramidal", "donors": {"phosphoryl O of C₂H₄O₇P₂": 2, "alcohol O of C₂H₄O₇P₂": 1, "H₂O": 2}, "the_ligands'_movable_protons_are_on": {"phosphoryl O": 1}, "free_energy_kJ_per_mol": 19}]}, "its_clusters_with_outer_waters": [{"hydrogen_bonds_given_to_the_outer_waters": 8, "hydrogen_bonds_taken_from_them": 12, "ωB97M-V_charge_on_them_e": -0.26, "B3LYP-D4_bonds_to_the_centre_Å": {"phosphoryl O of C₂H₅O₇P₂": [2.301, 2.309], "OH": [2.204], "H₂O": [2.66, 2.687, 2.714, 2.744]}, "ωB97M-V_chemical_potential_less_that_with_no_outer_waters_kJ_per_mol": -35.0}], "the_first_cluster's_B3LYP-D4_atoms_Å": "Bi 0.000 0.000 0.000; O -0.464 2.248 0.251; P -0.086 3.605 -0.314; O 0.208 4.636 0.749; O -1.265 4.162 -1.233; C 1.328 3.371 -1.475; C 1.707 4.686 -2.161; O 2.443 2.837 -0.739; P 0.817 2.086 -2.731; O 0.909 0.728 -1.985; O 1.794 2.124 -3.888; O -0.636 2.391 -3.105; H 1.946 5.456 -1.413; H 0.886 5.059 -2.790; H 2.589 4.527 -2.796; O 2.100 0.328 0.584; O -2.185 0.588 -1.553; O -0.443 0.615 2.606; O 0.441 -2.101 1.616; O 0.096 -2.147 -1.567; H -2.279 -0.210 -2.117; H 0.376 0.285 3.038; H 0.888 -1.980 -2.136; H 2.349 1.184 0.174; H 0.970 -2.768 1.116; H 2.747 3.503 -0.073; H -1.304 3.592 -2.054; H -1.759 1.253 -2.140; H -0.674 -2.050 -2.179; H 1.048 -1.761 2.303; H -0.430 1.593 2.750; O 1.882 -3.781 -0.028; H 1.212 -3.553 -0.700; H 2.587 -3.104 -0.167; O 2.360 -1.338 -2.893; H 2.990 -1.523 -2.163; H 1.945 -0.482 -2.623; O -0.324 3.330 3.173; H -0.102 3.843 2.362; H 0.400 3.510 3.791; O -2.755 -0.890 2.269; H -2.406 -1.692 1.852; H -1.954 -0.357 2.470; O 1.636 -0.105 -5.437; H 1.756 0.742 -4.935; H 1.964 -0.773 -4.809; O 2.927 4.698 1.231; H 1.947 4.789 1.237; H 3.143 4.261 2.069; O -1.981 -1.586 -3.263; H -2.646 -2.174 -3.649; H -1.675 -0.979 -3.993; O -1.111 0.264 -5.010; H -0.170 0.060 -5.224; H -1.053 1.043 -4.414; O 2.068 -0.383 3.128; H 2.272 -0.008 2.226; H 2.812 -0.171 3.710; O 4.314 1.871 -2.696; H 3.525 1.890 -3.282; H 3.931 2.212 -1.865; O 3.598 -1.645 -0.420; H 3.094 -0.879 -0.018; H 4.513 -1.562 -0.114; O 0.240 7.324 0.131; H 0.226 6.360 0.333; H 0.773 7.389 -0.676"}], "run_times": ["a search by a learned potential (OrbMol-v2, with a cheap continuum), with single points and forces by B3LYP-D4 in C-PCM water in PySCF, 2 runs (37 to 38 atoms): 1,206 to 1,352 s each on 16 vCPUs (AMD EPYC, Intel Xeon).", "relaxation of the likeliest forms by B3LYP-D4 in C-PCM water, in PySCF, 2 runs (34 to 35 atoms): 1,481 to 2,007 s each on 16 vCPUs (AMD EPYC, Intel Xeon).", "a search by a learned potential (OrbMol-v2, with a cheap continuum), with single points by B3LYP-D4 in C-PCM water in PySCF (3 atoms): 18 s on 8 vCPUs (AMD EPYC).", "relaxation of the likeliest forms by B3LYP-D4 in C-PCM water, in PySCF (3 atoms): 17 s on 4 vCPUs (AMD EPYC).", "vibrations by B3LYP-D4 in C-PCM water, in PySCF (3 atoms): 5 s on 4 vCPUs (AMD EPYC).", "def2-TZVPD single points in PySCF, in four functionals in SMD water, and in ωB97M-V also in C-PCM and a vacuum (3 atoms): 11 s on 4 vCPUs (AMD EPYC).", "def2-TZVPD single points in PySCF, in four functionals in SMD water, and in ωB97M-V also in C-PCM and a vacuum (35 atoms): 904 s on 16 vCPUs (AMD EPYC).", "def2-TZVPD single points in PySCF, in four functionals in SMD water, and in ωB97M-V also in C-PCM and a vacuum, 7 runs (22 to 32 atoms): 749 to 1,697 s each on 8 vCPUs (AMD EPYC, Intel Xeon).", "vibrations by B3LYP-D4 in C-PCM water, in PySCF, 3 runs (29 to 32 atoms): 837 to 1,949 s each on 32 vCPUs (AMD EPYC, Intel Xeon).", "vibrations by B3LYP-D4 in C-PCM water, in PySCF, 3 runs (22 to 26 atoms): 1,160 to 1,389 s each on 16 vCPUs (AMD EPYC, Intel Xeon).", "a search of outer waters by a learned potential (OrbMol-v2, with a cheap continuum), 5 runs (58 to 70 atoms): 762 to 2,022 s each on 32 vCPUs (AMD EPYC, Intel Xeon).", "relaxation with outer waters by B3LYP-D4 in C-PCM water, in PySCF, 5 runs (58 to 70 atoms): 994 to 3,570 s each on 32 vCPUs (AMD EPYC, Intel Xeon).", "def2-TZVPD single points in PySCF, in three functionals in SMD water, 4 runs (65 to 70 atoms): 1,128 to 2,018 s each on 60 vCPUs (AMD EPYC, Intel Xeon).", "vibrations with outer waters by B3LYP-D4 in C-PCM water, in PySCF, 10 runs (65 to 67 atoms): 2,330 to 4,027 s each on 32 vCPUs (AMD EPYC).", "a search for forms with more bound waters by a learned potential (OrbMol-v2, with a cheap continuum), with single points by B3LYP-D4 in C-PCM water in PySCF (34 atoms): 129 s on 16 vCPUs (AMD EPYC).", "def2-TZVPD single points in PySCF, in three functionals in SMD water (58 atoms): 1,352 s on 32 vCPUs (AMD EPYC)."]}